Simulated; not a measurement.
{"film": "amorphous In–Mg oxide (In:Mg = 5:1)", "atoms_in_a_cell": {"In": 50, "Mg": 10, "O": 85}, "method": "Plane-wave PAW calculations in our DFT code, on periodic amorphous cells of 52 to 72 metal atoms, which a learned potential quenched and r²SCAN relaxed. The other methods are single points there, and the nuclei are at rest. DD-PBE0 has 1/ε∞ of exact exchange, and HISS is a double range-separated hybrid. DD-RSH-CAM has Thomas and Fermi's range here, counting any filled outer d shells, which isn't fitted to ε(q) as the published method's is. In the gaps that share is 0.254 and that range 1.26 Å⁻¹, while for ε∞ DD-PBE0's share is 1.11 over r²SCAN's ε∞ of the cell. The structures are from the one k-point (¼, ¼, ¼), and the levels and masses from a 2×2×2 mesh that includes Γ. Permittivities are by perturbation theory, with the field on a shifted 2×2×2 mesh in r²SCAN, and at that one k-point in DD-PBE0, which lowered a hybrid's ε∞ by 1% in a cell of InGaZnO₄. The middle of the smooth cutoff is at 540 eV, or 510 in the hybrids and 570 in TASK, and the ageing's trials were at 330.", "film's_making": "The film is modelled by 6 cubic and periodic cells of 145 atoms, with no surface and no hydrogen of their own. They're fully oxidised (In at +3, Mg at +2), so no cation dopes them, and they have no carriers. A learned potential cooled each from a melt, at 30 K/ps from 1,900 to 700 K, at no pressure. Its cations began mixed at random, and cells so small can't show whether they would separate. 2 more of this film's cells were dropped for beginning to crystallise. r²SCAN relaxed the cells to zero pressure, though a cube keeps a shear stress, mostly of 1 to 2 GPa, and aged them: it put a vacancy (neutral, and +2) or a proton at each O, or a hydride beside each metal atom, relaxed, undid that and relaxed again, and kept forms that were over 0.04 eV lower with no O–O or metal–metal bond. A wider search can still find lower ones. A sputtered or ALD film isn't made so, and its structure may differ.", "definitions": "The gap is from the highest filled level to the lowest empty one. The former is a localised tail state, so it isn't a Tauc gap. An edge's zero is the electrostatic potential within 0.5 Å of the O nuclei, less the free atom's, as a mean. It depends on the PAW datasets, so only changes between films in one method mean anything. Those aren't band offsets, since the zero moves with O's neighbours, as a core level does. The mass is the mean of three at the conduction band's minimum, with no carriers. The ions' part is harmonic and at fixed strain, and one soft mode can raise it greatly, so a film's is its cells' median. A metal atom is bonded to each O within 2.65 Å for In and 2.65 Å for Mg. The number of atoms that a state is spread over is the inverse of the sum of their shares' squares. Bragg strength is the mean of the three largest |⟨exp(ik·r)⟩|², and crystal-like atoms are counted by Steinhardt's q₆, each for the more ordered of the cations and the anions. A cell that passed 0.35 or 25% was dropped.", "known_errors": "The following tests are of the same methods in amorphous In–Ga–Zn oxides, and not in this film. In one cell of InGaZnO₄, Γ alone gave gaps within 0.05 eV (1.1%) of this mesh's in r²SCAN, TASK, HSE06, PBE0, DD-RSH-CAM and G₀W₀, and finer meshes raised r²SCAN's ε∞ by 0.4%. G₀W₀'s gap there, at Γ, was 21% wider from HSE06 than from r²SCAN. Before any ageing, eight cells of InGaZnO₄ that were three times as large had mean gaps at Γ 11 ± 4% narrower in r²SCAN and 7 ± 2% in HSE06 than eight of 168 atoms (with standard errors). So the gap isn't converged in size, probably since a larger cell holds a deeper tail state. In r²SCAN those cells were 1.3 ± 0.8% denser, and their mean bonds 0.1 to 0.2% longer. For ten cells drawn at random across the films, r²SCAN in VASP (at 600 eV, with its own PAW datasets) gave gaps at Γ 1.2 to 2.7% narrower than our DFT code's, and pressures of 0.8 to 1.1 GPa, which our DFT code's stiffnesses turn into 0.8 to 1.2% more volume. With harder datasets, at 750 eV and Γ alone, one of them had −0.6 GPa.", "lab_check": "Measured amorphous oxides with Sn, Si or Mg were compared with the nearest of our films, or with a mean of two. Films with W, Al, Hf or any other added cation weren't checked, nor were any masses, edges or permittivities. Four densities, of In–Si and In–Sn oxides, were 7.2% off in r²SCAN (root mean square), and their changes by 60% of the measured ones, which misses our bars of 5 and 50%. In–Si's three were 5 to 9% too high and In–Sn's 4% too low, but they were measured in different ways. With no bar set, ours were 16 and 21% denser than an ALD Sn–Zn oxide and SnO₂ from solution. The peaks of nine In–O, Sn–O and Zn–O bond lengths were 0.8% off (root mean square), within our bar of 2%. Against six measured gaps of oxides with Sn or Mg, HSE06's were 17 to 45% too narrow (31% on average), which misses our bar of 15%, r²SCAN's 63% and TASK's 36%, while DD-RSH-CAM's were on average 18% too wide. HISS's and DD-PBE0's were 12 and 15% off, either way (root mean squares). No method gave the changes from film to film better than guessing none, though the papers' ways of reading a gap differ by about as much as their films do. A measured gap is an extrapolated onset, which leaves out the tail states that set these.", "cell": 6, "structure_in_r²SCAN": {"cube's_side_Å": 12.3507, "positions_Å": ["In 8.483 10.980 1.361", "In 6.917 7.876 0.611", "In 11.605 2.603 3.347", "In 7.235 9.606 7.108", "In 4.527 8.585 5.231", "In 11.725 1.130 0.404", "In 8.475 2.394 4.725", "In 11.075 2.059 6.639", "In 10.887 5.083 5.272", "In 3.453 9.264 11.734", "In 8.198 5.271 11.550", "In 2.104 12.235 1.885", "In 2.046 11.966 10.679", "In 5.494 11.777 5.608", "In 11.241 6.519 10.653", "In 0.580 9.132 8.715", "In 2.242 8.516 2.782", "In 5.026 6.105 10.951", "In 10.993 10.761 6.741", "In 2.256 6.412 0.391", "In 2.856 2.990 11.487", "In 9.595 9.423 10.231", "In 10.885 11.729 3.303", "In 5.012 0.355 0.022", "In 4.881 0.571 8.644", "In 10.617 7.976 1.467", "In 7.345 6.291 5.481", "In 8.223 9.171 4.062", "In 5.280 10.317 2.154", "In 3.198 1.585 4.744", "In 6.395 10.308 10.564", "In 3.818 9.742 8.056", "In 2.228 6.385 9.164", "In 2.711 3.935 2.590", "In 8.607 2.235 1.053", "In 1.563 0.397 7.528", "In 3.475 3.754 8.279", "In 11.650 8.325 4.452", "In 8.055 0.457 7.490", "In 5.631 4.243 1.127", "In 1.747 10.594 5.221", "In 12.121 10.122 12.116", "In 6.468 2.645 10.217", "In 8.922 5.587 2.484", "In 9.656 2.774 9.956", "In 5.850 1.238 2.867", "In 10.167 7.554 7.482", "In 8.094 4.245 7.499", "In 11.779 4.313 0.522", "In 0.530 2.851 9.608", "Mg 1.472 3.990 6.147", "Mg 1.393 7.156 6.287", "Mg 5.827 2.411 6.318", "Mg 4.663 4.357 4.853", "Mg 5.221 6.609 2.975", "Mg 11.196 0.186 9.416", "Mg 5.055 6.179 7.272", "Mg 9.177 0.103 11.155", "Mg 0.374 5.988 2.863", "Mg 7.560 7.240 9.108", "O 11.579 0.291 7.446", "O 10.755 10.142 1.455", "O 5.487 2.161 0.983", "O 2.349 8.224 7.983", "O 9.589 0.327 0.802", "O 5.876 0.045 10.504", "O 1.931 10.603 3.140", "O 9.524 7.201 9.470", "O 0.890 10.627 7.232", "O 0.148 6.206 4.799", "O 11.899 8.120 6.499", "O 5.428 6.437 0.889", "O 3.096 11.791 8.772", "O 10.804 9.460 8.453", "O 7.887 4.301 1.106", "O 5.554 9.333 0.009", "O 7.026 6.104 7.608", "O 2.090 4.250 9.899", "O 0.425 5.886 11.970", "O 11.741 10.455 4.780", "O 2.307 6.238 2.454", "O 9.812 7.888 3.527", "O 6.171 11.396 7.688", "O 9.202 0.650 9.190", "O 10.649 2.771 1.380", "O 4.326 2.461 9.789", "O 4.301 5.716 9.027", "O 7.306 6.565 3.423", "O 4.834 11.897 3.616", "O 2.707 3.682 4.711", "O 9.065 2.459 6.819", "O 6.577 1.963 8.223", "O 9.739 4.097 3.863", "O 4.478 9.730 9.995", "O 4.321 1.023 6.618", "O 0.824 11.906 0.162", "O 0.688 2.797 11.845", "O 1.392 9.937 10.584", "O 5.132 6.482 5.179", "O 7.648 9.227 9.179", "O 5.121 2.398 4.427", "O 0.576 3.995 2.432", "O 8.490 8.121 6.109", "O 8.766 6.947 0.692", "O 8.099 1.993 11.384", "O 10.434 1.284 4.546", "O 1.670 0.370 5.435", "O 10.247 4.703 11.253", "O 1.735 2.587 7.624", "O 6.958 6.920 10.900", "O 10.940 5.850 1.867", "O 3.780 10.448 6.043", "O 7.783 1.927 2.876", "O 8.081 4.109 9.570", "O 8.255 10.554 11.556", "O 0.785 0.751 9.525", "O 12.297 0.700 2.462", "O 2.219 8.417 4.957", "O 3.716 11.117 0.805", "O 4.459 8.539 3.059", "O 12.098 3.378 5.424", "O 3.339 4.432 0.492", "O 3.217 7.133 11.034", "O 11.180 3.180 8.534", "O 6.053 4.340 11.388", "O 6.437 9.790 5.073", "O 10.956 8.361 11.671", "O 6.492 11.945 1.372", "O 5.301 8.364 7.282", "O 0.143 8.011 2.610", "O 2.068 5.515 7.195", "O 4.732 4.692 2.927", "O 2.055 8.567 0.694", "O 2.851 1.685 2.614", "O 3.086 0.986 11.834", "O 7.283 9.313 2.130", "O 8.961 11.042 3.438", "O 7.103 0.917 5.636", "O 9.650 5.616 6.769", "O 8.914 10.974 6.770", "O 10.875 1.453 10.930", "O 10.833 11.085 10.710", "O 4.834 4.107 6.810", "O 0.216 7.072 9.196", "O 7.258 4.083 5.552"], "greatest_shear_stress_from_being_held_cubic_GPa": 1.7}, "network_in_r²SCAN": {"percent_of_atoms_by_their_number_of_bonds": {"In": {"4": 2, "5": 50, "6": 48}, "Mg": {"4": 20, "5": 60, "6": 20}, "O": {"3": 21, "4": 78, "5": 1}}, "bonds'_quartiles_Å": {"In–O": [2.11, 2.168, 2.239], "Mg–O": [1.992, 2.05, 2.113]}, "percent_of_linked_polyhedra_that_share": {"a corner": 70, "an edge": 29, "a face": 1}, "radius_of_a_cell's_widest_void_to_the_nuclei_Å": 2.4, "Bragg_strength": 0.23, "percent_of_crystal-like_atoms": 9, "mean_Bader_charges_e": {"In": 1.92, "Mg": 1.75, "O": -1.33}}, "edge_states_in_HSE06": {"highest_filled": {"atoms_that_it_is_spread_over": 9, "percent_on": {"In": 5, "Mg": 2, "O": 93}}, "lowest_empty": {"atoms_that_it_is_spread_over": 133, "percent_on": {"In": 43, "Mg": 4, "O": 54}}}, "warnings_on_these_values": ["DD-PBE0's ε∞: coarse_field_mesh"], "values": {"gap, in eV": {"r²SCAN": 1.17, "TASK": 2.03, "HSE06": 2.11, "HISS": 3.01, "DD-PBE0": 2.84, "DD-RSH-CAM": 3.51}, "valence edge against a reference at the O atoms, in eV": {"r²SCAN": -10.48, "TASK": -11.0, "HSE06": -11.2, "HISS": -12.23, "DD-PBE0": -11.64, "DD-RSH-CAM": -12.35}, "conduction edge against a reference at the O atoms, in eV": {"r²SCAN": -9.31, "TASK": -8.98, "HSE06": -9.09, "HISS": -9.22, "DD-PBE0": -8.8, "DD-RSH-CAM": -8.84}, "electron's effective mass, in m₀": {"r²SCAN": 0.215, "TASK": 0.267, "HSE06": 0.234}, "optical permittivity ε∞": {"r²SCAN": 4.36, "DD-PBE0": 3.94}, "ions' part of the static permittivity": {"r²SCAN": 10.3}, "density, in g/cm³": {"r²SCAN": 6.47}, "mean In–O bond, in Å": {"r²SCAN": 2.18}, "mean Mg–O bond, in Å": {"r²SCAN": 2.06}, "mean number of bonds of In": {"r²SCAN": 5.46}, "mean number of bonds of Mg": {"r²SCAN": 5.0}, "mean number of bonds of O": {"r²SCAN": 3.8}}, "ageing_in_r²SCAN": {"trials": 461, "distinct_lower_forms_found,_summed_over_their_rounds": 5, "lower_forms_taken": 1, "each_cell's_fall_in_energy_eV": [0.18], "like_trials_afterwards_at_random_sites": 24, "falls_of_over_0.04_eV_in_those": []}, "note_on_the_runs": "A run of the ageing, or of its test, holds up to about 50 relaxations, of which only the longest gives the steps and atoms below. A figure in a warning there is one run's.", "run_times": ["anneals by molecular dynamics, and relaxations with a learned potential, and not DFT, 3 runs (145 atoms): 120 to 794 s each on one shared H100.", "r²SCAN relaxation of the atoms and the volume, in our DFT code, 2 runs (145 atoms): 29 to 70 s each on 16 vCPUs (AMD EPYC, AMD EPYC 9755).", "rough r²SCAN relaxations that age the cell, in our DFT code, 154 runs (144 to 146 atoms): 164 to 2,706 s each on 8 vCPUs (AMD EPYC, Intel Xeon).", "r²SCAN relaxations of the ageing's lower forms, in our DFT code (145 atoms): 205 s on 16 vCPUs (AMD EPYC).", "permittivities by perturbation theory, in r²SCAN and then DD-PBE0, in our DFT code (145 atoms): 65 s on one H100.", "single points in r²SCAN, TASK, HSE06, HISS, DD-PBE0, DD-RSH-CAM, with the search for lower states, in our DFT code (145 atoms): 142 s on one H100.", "effective masses by perturbation theory, in r²SCAN, TASK and HSE06, in our DFT code (145 atoms): 20 s on one H100.", "r²SCAN relaxations that test the cell's ageing, in our DFT code (146 atoms): 1,387 s on 16 vCPUs (Intel Xeon)."]}